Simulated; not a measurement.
{"formula": "NbFe2", "space_group": "Fd-3m", "property": "electric field gradients and quadrupole couplings", "method": {"name": "r²SCAN", "program": "dft", "known_error": "In our tests on 74 crystals, none a known magnet or with a U, 83 quadrupole couplings lay typically 10% from the measured ones, but small ones can be far off, and in four salts with nearly degenerate d orbitals Fe's Mössbauer splittings were mostly 1.6 to 3 times too large."}, "notes": ["The gradients are for atoms at rest. Vzz is the tensor's principal value of largest size.", "The gradients are those of the magnetic state, whose order, uneven filling of the orbitals or slight distortion can give a site a gradient or an asymmetry that the structure's symmetry forbids. Where it makes a site's atoms differ, the largest is given.", "The remaining notes are on the crystal's structure and ground state.", "r²SCAN puts the magnetic metals Cr, Fe and Co too low in energy beside many of their compounds, so one that has been made can seem unstable, most of all where that element is among its competing phases.", "r²SCAN can give a metal moments that are too large, or that the real one lacks, and can choose the wrong order."], "caution": "The crystal's structure or ground state is in some doubt; see the notes after the results.", "structure": {"origin_choice": 2, "cell": {"a": 6.895}, "sites": [["Nb", "8a", 0.125, 0.125, 0.125], ["Fe", "16d", 0.5, 0.5, 0.5]], "relaxed_in": "r²SCAN", "starting_structure": "a calculated one from the Materials Project"}, "values": {"sites": {"Nb": {"Vzz_1e21_V_per_m2": 0.0}, "Fe": {"Vzz_1e21_V_per_m2": -4.1, "asymmetry": 0.0, "Vzz_axis": "along ⟨111⟩"}}}, "ground_state": {"method": "r²SCAN", "program": "dft", "energy_above_hull_meV_per_atom": 8, "magnetic_order": "ferromagnetic"}, "notes_on_the_results": {"notes": ["Among the atoms of Fe, Vzz lies along 4 different directions.", "By Löwdin's projections, Fe's d orbitals hold 6.73 electrons, and dxy + dx²−y² − (dxz + dyz)/2 − dz² is −0.08, with z along the axis of Vzz. These counts move charge from anions to cations, so they compare only between sites with like neighbours, and to about 0.03 electron. A positive imbalance makes Vzz more positive, but uneven p orbitals, which aren't counted, often outweigh it.", "The remaining notes are on the crystal's structure and ground state.", "Another structure of this formula, one from the Materials Project in space group P6_3/mmc, lies 5 meV per atom below the crystal."]}, "run_times": {"this_property": ["r²SCAN single point with electric field gradients (6 atoms, 17×17×17 k-mesh, spin-polarised): 24 s on 16 vCPUs (AMD EPYC).", "r²SCAN single point with electric field gradients (6 atoms, 13×13×13 k-mesh, spin-polarised): 33 s on 4 vCPUs (AMD EPYC).", "r²SCAN single point (6 atoms, 10×10×10 k-mesh, spin-polarised): 21 s on 4 vCPUs (AMD EPYC).", "Together these used 10 vCPU-minutes."]}}